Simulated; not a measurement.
{"formula": "LuMn6Ge6", "space_group": "P6/mmm", "property": "relaxed structure and formation energy", "method": {"name": "r²SCAN", "program": "dft", "known_error": "On magnetic metals in our tests, it missed measured formation enthalpies by 0.08 eV per atom and volumes by 2% on average. Its competing phases and elements may have used one too. Put on one zero, their energies agreed within 0.13 meV per atom in nine of ten, but about one magnetic run in fifty ended in another state."}, "notes": ["A learned potential took the relaxation's first steps, and DFT finished it. No distortion of lower symmetry was looked for, except any that an order of spins or orbitals brings, so the crystal may be unstable against one.", "The hull is built from a list of measured and predicted phases of these elements, in the same method. Most of those were relaxed by a learned potential and then loosely by DFT, which in a few left the potential's cell as it was.", "In our tests the cohesive energies of 22 transition metals missed by 0.4 eV per atom on average, and a compound carries its elements' errors in proportion.", "The states at the Fermi level are averaged over about 0.1 eV.", "A label such as Ge1 counts that element's sites, in the structure's order.", "Our list of phases has no other structure of this formula, so none was compared.", "r²SCAN can give a metal moments that are too large, or that the real one lacks, and can choose the wrong order."], "values": {"formation_energy_eV_per_atom": -0.286, "energy_above_hull_meV_per_atom": 2, "cohesive_energy_eV_per_atom": 3.9, "band_gap_eV": 0.0, "states_at_fermi_level_per_eV_per_atom": 0.24, "unenhanced_sommerfeld_coefficient_mJ_per_K2_per_mol_of_atoms": 0.56, "density_g_per_cm3": 8.37, "volume_Å3_per_atom": 14.35, "magnetic_order": "antiferromagnetic", "kind_of_order_is_decided_in_this_method": true, "net_moment_μB_per_formula_unit": 0.0, "dimensions_of_bonding": 3, "is_polar": false, "nearest_neighbours_Å": {"Mn–Ge": 2.51, "Ge–Ge": 2.56, "Lu–Ge": 2.78}, "neighbours": {"Lu": "8 Ge (2 at 2.78 and 6 at 2.98 Å) and 12 Mn at 3.28 Å", "Mn": "6 Ge (2 at 2.51, 2 at 2.52 and 2 at 2.68 Å), 4 Mn at 2.58 Å and 2 Lu at 3.28 Å", "Ge1": "6 Mn at 2.52 Å, 3 Lu at 2.98 Å and 3 Ge at 2.98 Å", "Ge2": "6 Mn at 2.51 Å and 3 Ge at 2.98 Å", "Ge3": "1 Ge at 2.56 Å, 6 Mn at 2.68 Å and 1 Lu at 2.78 Å"}, "lowest_mixture_of_other_formulas": [{"formula": "Mn5Ge3", "space_group": "P6_3/mcm", "share_of_atoms": 0.615, "formation_energy_eV_per_atom": -0.193, "structure_is_from": "the Materials Project"}, {"formula": "LuMnGe2", "space_group": "Cmmm", "share_of_atoms": 0.308, "formation_energy_eV_per_atom": -0.549, "structure_is_from": "the Materials Project"}, {"formula": "Ge", "share_of_atoms": 0.077}], "energy_above_that_mixture_meV_per_atom": 2}, "measured": ["Measured at an unlisted temperature: a = 5.200 Å and c = 8.117 Å (Schobinger-Papamantellos et al., Journal of Alloys and Compounds, 1995; COD 1006095). The relaxed volume is 1.9% smaller. In the measured cell, the relaxed fractional coordinates put every atom within 0.02 Å of its measured place.", "The measured magnetic order is antiferromagnetic, in a helical pattern, at 2 K (quoted by Schobinger-Papamantellos et al., Journal of Magnetism and Magnetic Materials, 2014).", "A real order can be non-collinear, or repeat over a longer distance than any of the few arrangements that are calculated.", "Measured: volume 14.62 Å³/atom (diffraction).", "Measured: volume 14.69 Å³/atom (diffraction)."], "structure": {"cell": {"a": 5.153, "c": 8.113}, "sites": [["Lu", "1a", 0, 0, 0], ["Mn", "6i", 0.5, 0, 0.2507], ["Ge", "2c", "1/3", "2/3", 0], ["Ge", "2d", "1/3", "2/3", 0.5], ["Ge", "2e", 0, 0, 0.3425]], "relaxed_in": "r²SCAN", "before_relaxation": {"source": "a measured one from the Crystallography Open Database", "space_group": "P6/mmm", "cell": {"a": 5.2, "c": 8.117}, "sites": [["Lu", "1a", 0, 0, 0], ["Mn", "6i", 0.5, 0, 0.2489], ["Ge", "2c", "1/3", "2/3", 0], ["Ge", "2d", "1/3", "2/3", 0.5], ["Ge", "2e", 0, 0, 0.3423]]}}, "notes_on_the_results": {"notes": ["The formation energy is relative to hcp Lu (ferromagnetic in r²SCAN, unlike the real metal; the moments lower it by about 25 meV per atom), antiferromagnetic δ-Mn (lower in r²SCAN than its usual form) and diamond Ge.", "The relaxed crystal is itself among the listed phases, one from the Materials Project, and the Materials Project or the COD lists a sample in its space group."]}, "run_times": {"relaxation_and_ground_state": ["r²SCAN single point, 8 runs (13 atoms): from 13 s (75 k-points, spin-polarised) to 49 s (384 k-points, spin-polarised, light settings) on 4 vCPUs (AMD EPYC), summing to 4.0 min.", "r²SCAN single point, 18 runs (spin-polarised): from 14 s (26 atoms, 192 k-points, light settings) to 42 s (13 atoms, 320 k-points, light settings) on 16 vCPUs (AMD EPYC), summing to 7.0 min.", "r²SCAN relaxation, 5 runs (spin-polarised): from 17 s (13 atoms, 320 k-points, 6 steps) to 51 s (13 atoms, 320 k-points, 10 steps) on 16 vCPUs (AMD EPYC), summing to 2.3 min.", "r²SCAN single point with band energies (26 atoms, 300 k-points, bands at 78 k-points, spin-polarised): 51 s on 16 vCPUs (AMD EPYC).", "Together these used 3.0 vCPU-hours."]}}